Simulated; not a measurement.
{"formula": "Hf3ZrAg2", "space_group": "P4mm", "property": "Bader charges", "method": {"name": "r²SCAN, with Bader's analysis of the density", "program": "our DFT code", "known_error": "In our tests on over 100 crystals, our DFT code's and VASP's mean charges of an element differed by 0.01 e in the median, and by about 0.3 e at most, in perchlorates, where our DFT code's match a calculation with all the electrons."}, "notes": ["A Bader charge is not an oxidation state: in a salt it's usually smaller, and in an alloy it also counts how the atoms share the space.", "Our own script averages the atoms' charges, and gives any maximum of the density on a bond between two like atoms of a non-metal or metalloid to those atoms.", "Electrons between the atoms, as in an electride, count as an atom's unless the density has a maximum there.", "The values leave out spin–orbit coupling."], "caution": "Some of these results are doubtful; see the notes after them.", "values": {"mean_charges_e": {"Hf": null, "Zr": null, "Ag": -1.19}, "mean_basin_volumes_Å3": {"Hf": 18.8, "Zr": 18.1, "Ag": 23.5}, "electrons_outside_the_atoms_per_formula_unit": null}, "structure": {"cell": {"a": 3.222, "c": 11.944}, "sites": [["Hf", "1a", 0, 0, 0], ["Hf", "1a", 0, 0, 0.3256], ["Hf", "1b", 0.5, 0.5, 0.4955], ["Zr", "1b", 0.5, 0.5, 0.8261], ["Ag", "1a", 0, 0, 0.6559], ["Ag", "1b", 0.5, 0.5, 0.162]], "relaxed_in": "r²SCAN", "starting_structure": "a calculated one from the Open Quantum Materials Database"}, "ground_state": {"method": "r²SCAN", "program": "our DFT code", "energy_above_hull_meV_per_atom": 0, "magnetic_order": "none"}, "notes_on_the_results": {"notes": ["The density has maxima away from the nuclei, whose 0.58 electrons per formula unit belong to no atom.", "Some are so faint that a small change of the density could remove them. Hf has +0.70 e with them and about +0.55 without and Zr has +0.87 e with them and about +0.73 without, so these charges are not settled.", "The basins leave out 2% of the cell, where the density is under 0.001 electrons per bohr³ or belongs to no atom."]}, "run_times": {"this_property": ["Our DFT code, r²SCAN single point with Bader charges (6 atoms, 726 k-points): 47 s on 4 vCPUs (AMD EPYC)."]}}